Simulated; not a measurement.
{"formula": "CaYMgAl", "space_group": "F-43m", "property": "orbital make-up of the electronic states", "method": {"name": "r²SCAN, with Löwdin's projections of the states", "program": "our DFT code", "known_error": "In our tests on 61 crystals, our DFT code and VASP agreed within 0.05 eV on a centre and 1 point on a share nine times in ten, but another choice of orbitals often changes a share by 10 to 60% of itself, and typically moves a centre by 0.1 eV, or by 0.3 for an early metal's d and 0.7 for a metal's p."}, "notes": ["Our DFT code projects the states on free atoms' orbitals, made orthogonal by Löwdin's method, and our own script averages over energy, so counts and shares are approximate.", "A shell's centre is the mean energy of the middle 80% of its filled states, over all its element's atoms, and its marks are the means around their 10% and 90% points. Its count includes its share of the bonds, so a formally empty shell has one too.", "Energies are from the Fermi level, and states are counted down to −17 eV. A shell may have gaps between its marks, so its centre is a mean and needn't be a level. Weight in a distant band can pull a mark far out, and the centre too.", "Densities of states are of both spins, and are converged to about 5%, except beside narrow peaks and in dips. Those at the Fermi level are averaged over about 0.1 eV, so beside a steep edge they take in its tail.", "The rest of the states lies in shells that aren't named, such as most elements' outer s, or in no orbital, as between the atoms. Most metals' empty p shells aren't projected on, so their neighbours' counts and shares take in part of that weight.", "The empty d shell of Ca is projected on for the shares, and not for the counts.", "The d shells of Ca and Y are wide enough to take in part of the neighbours' states, so their weight in the filled states and at the Fermi level can be too high."], "structure": {"cell": {"a": 7.482}, "sites": [["Ca", "4a", 0, 0, 0], ["Y", "4b", 0.5, 0.5, 0.5], ["Mg", "4c", 0.25, 0.25, 0.25], ["Al", "4d", 0.75, 0.75, 0.75]], "relaxed_in": "r²SCAN", "starting_structure": "a calculated one from the Alexandria database"}, "values": {"filled_shells": {"Y 4d": {"electrons_per_atom": 2.4, "centre_eV": -1.56, "lower_mark_eV": -3.8, "upper_mark_eV": -0.4}, "Al 3p": {"electrons_per_atom": 3.1, "centre_eV": -1.67, "lower_mark_eV": -3.5, "upper_mark_eV": -0.6}}, "states_at_the_fermi_level_per_eV_per_atom": 0.41, "mean_states_per_eV_per_atom_in_ranges_from_the_fermi_level": {"−1.5 to 0 eV": 0.65, "−0.3 to 0 eV": 0.29, "0 to 0.3 eV": 0.68, "0 to 1.5 eV": 0.75}, "shares_at_the_fermi_level_percent": {"Y 4d": 47, "Ca 3d": 29, "Al 3p": 6, "the rest": 18}, "states_at_the_fermi_level_per_eV_per_atom_of_its_element": {"Ca 3d": 0.48, "Y 4d": 0.77, "Al 3p": 0.1}}, "ground_state": {"method": "r²SCAN", "program": "our DFT code", "energy_above_hull_meV_per_atom": 64, "magnetic_order": "none"}, "notes_on_the_results": {"notes": ["Within 1.5 eV of the Fermi level the density of states, per eV and atom and averaged over about 0.1 eV, is highest (1.36) at +1.40 eV. Within 1.5 eV of the Fermi level it is lowest (0.28) at +0.85 eV."]}, "run_times": {"this_property": ["Our DFT code, r²SCAN single point with density of states, 2 runs (4 atoms, 8×8×8 k-mesh, 15×15×15 k-mesh for the density of states): 12 to 16 s each on 4 vCPUs (AMD EPYC).", "Of these, the runs added for the analysis of the shells (methods run: r²SCAN) used 48 vCPU-seconds.", "Of these, the runs added for the analysis of the Fermi level (methods run: r²SCAN) used 64 vCPU-seconds.", "A calculation may also rest on runs that weren't added for it."]}}